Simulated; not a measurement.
{"formula": "Sr6ScAl(BO3)6", "space_group": "R-3", "property": "point defect", "of": {"defect": "Gd on Sr's site"}, "method": {"name": "HSE06 supercell at one k-point, with the atoms held where r²SCAN left them after a search in PBEsol, and corrected for its size, with the 4f electrons of Gd held in the core, as many as Gd³⁺ has", "program": "VASP 6.6.1, with our DFT code for the band gap and the permittivities, and pydefect 0.10.1 for the correction", "known_error": "This sort of defect wasn't checked systematically, but donors' levels deeper than 0.1 eV were 0.3 eV from measured ones on average, and anion vacancies' 0.5 eV; any level at which the 4f shell of Gd gains or loses an electron is missing, and so is any charge that needs one."}, "notes": ["Charges from +1 to −1 were calculated, in a supercell of 128 atoms whose images lie 12.0 Å apart. There, at one mean-value k-point, away from Γ, VASP relaxed eleven defect structures with PBEsol, and then, with r²SCAN, the best at each charge that the defect held. A relaxation stops, often at its first step in the second functional, once it is predicted to gain under 4 meV more in the first or 8 meV in the second, and that gain is counted. One that runs out of steps may have up to 50 meV left. The size correction (after Kumagai and Oba) uses a static permittivity of 9.9 to 10.5 by axis.", "The 4f electrons of Gd are held in the core, so any band edge, level or trapping that they would bring is left out.", "This Gd has its usual valence at a charge of +1, so at −1 the last electrons may be trapped on the host's atoms beside it. Only the nearest neighbours are listed, so longer bonds may be left out.", "The remaining notes are on the crystal's structure and ground state.", "The gap in r²SCAN is typically 20 to 30% too narrow, by our tests."], "caution": "Some of these results are doubtful; see the notes after them.", "structure": {"cell": {"a": 12.04, "c": 9.002}, "sites": [["Sr", "18f", 0.0401, 0.4727, 0.305], ["Sc", "3a", 0, 0, 0], ["Al", "3b", 0, 0, 0.5], ["B", "18f", 0.056, 0.1864, 0.2388], ["O", "18f", 0.0108, 0.2643, 0.1914], ["O", "18f", 0.0279, 0.8754, 0.1428], ["O", "18f", 0.0439, 0.1501, 0.3862]], "relaxed_in": "r²SCAN", "starting_structure": "a calculated one from the Materials Cloud three-dimensional crystals database, as copied in the data set Massive Atomic Diversity"}, "values": {"host_band_gap_eV": 6.89, "stable_charges": [1, -1], "further_charges_may_be_stable": true, "transition_levels": [{"charges": "+1/-1", "above_valence_band_eV": 5.77, "below_conduction_band_eV": 1.12}]}, "ground_state": {"method": "r²SCAN", "program": "our DFT code", "energy_above_hull_meV_per_atom": 0, "magnetic_order": "none"}, "notes_on_the_results": {"notes": ["VASP then ran HSE06 on three of the defect's structures and on the perfect cell, with the atoms held. Those are the states that were stable in r²SCAN or might become so, and the hybrid hasn't tested any other charge. The valence-band top is the perfect cell's highest level, moved by r²SCAN's step from its k-point to the true top, and the gap of 6.9 eV is HSE06's by our DFT code.", "As the Fermi level rises through the gap, the defect's charge goes from +1 to −1. (+1/−1) lies 5.77 eV above the valence-band top and 1.12 eV below the conduction-band bottom. It takes more than one electron at once, but there the charge 0 lies 0.03 eV higher, so near that a negative U isn't shown.", "Counting from the valence-band top, the study from r²SCAN's energies, in the same gap, has (+1/−1) at 5.77 eV.", "At a charge of +1, it has 9 O at 2.40 to 2.72 Å and 3 B at 2.77 to 2.98 Å, where Sr had 9 O at 2.52 to 2.78 Å and 3 B at 2.87 to 3.02 Å. At a charge of −1, it has 7 O at 2.28 to 2.66 Å and 2 B at 2.51 to 2.93 Å, where Sr had 9 O at 2.52 to 2.78 Å and 3 B at 2.87 to 3.02 Å (of which 1 B is now 3.19 Å away and 2 O are now 2.95 to 3.32 Å away), and lies 0.4 Å off the site.", "HSE06 often makes so wide a gap too narrow, by a few tenths of an eV or, in the widest, by over 2 eV, so levels may lie further from one edge or both than is given, and one just inside the true gap may be missed."]}, "run_times": {"this_property": ["Our DFT code, r²SCAN single point (32 atoms, 3×3×3 k-mesh): 7 s on 4 vCPUs (Intel Xeon 6975P-C).", "Our DFT code, HSE06 single point with band energies (32 atoms, 3×3×3 k-mesh, bands at 4 k-points): 2.0 min on 16 vCPUs (AMD EPYC).", "Our DFT code, r²SCAN single point with band energies (32 atoms, 4×4×4 k-mesh, bands at 4 k-points): 4 s on 16 vCPUs (AMD EPYC).", "Our DFT code, r²SCAN DFPT Γ-point phonons, permittivity and Born charges with their ground state (32 atoms, 3×3×3 k-mesh, further k-points of its own for the field's response): 55 s on 16 vCPUs (AMD EPYC).", "pydefect, finite-size charge corrections, 12 runs: 2 to 4 s each on 4 vCPUs, summing to 36 s.", "Its runs, timed or not, include those on the perfect crystal, and the semilocal search for the defect's structures."]}}